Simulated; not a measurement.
{"material": "amorphous SiO₂/largely crystalline HfO₂ with an oxide layer of Th, at 10.9×10¹⁴ cations/cm²", "family": "thinner and thicker dipole layers between amorphous silica and largely crystalline hafnia", "design": {"dopant": "Th", "codopant": null, "share": 50, "cations": 12}, "added_cations_1e14_per_cm2": {"Th": 10.88}, "method": "Learned potentials made this structure. NEP89 quenched the two films, and PET-MAD relaxed them, and then, with every mass set to 25 u, melted the middle of the stack at 5000 K, held it at 3200 K for 4.5 ps, cooled it to 1400 K in 9 ps and then to 100 K, and relaxed it. r²SCAN at 500 eV (PAW, Γ point, dipole correction) then relaxed it for up to 12 steps, towards 0.12 eV/Å. Atoms tagged 0 stayed where the potentials put them, and those tagged 2 moved as one body. The undoped stacks' and crystalline oxides' values were calculated beforehand in the DFT code, with the same PAW files. A threshold shift is the vacuum step of a blank, which is the same stack with a layer of HfO₂, less this stack's. The blank's layer has as many cations as this one. What HSE06 adds to the blank is taken from a blank with eight. No cell was tested for whether bonds still join the silica to the hafnia.", "check_against_measurements": "At this dose the method failed its check. With La, Al and Y, mean shifts from the blank were 0.37 V off, where predicting no shift gives 0.29, though the three came out in the measured order. From the stack with no layer, which wasn't the check's zero, they were 0.20 V off. The measured values were interpolated or scaled from other doses, and the other elements and quantities are unchecked at this one. No measured shift was compared for Th.", "limits": "There is no silicon channel, gate metal or fixed charge, and the layer was put at the interface by hand. The potentials have no explicit long-range electrostatics. PET-MAD's energies favour large dipoles more than r²SCAN's do, so it probably exaggerates differences between layers. The slab's free faces can set its gap. The melt's height is fixed by an assumed volume for each oxide, which the added thickness mostly repeats.", "note": "This is one small glass. Its step scatters from glass to glass by 0.6 to 1.2 V, depending on the layer, so only the mean of many is a prediction. A state's shares are as the DFT code divides it among the atoms, and another division would give other shares.", "zero_of_the_shifts": "The blank only adds HfO₂ to HfO₂, which should shift nothing, yet its vacuum step lies 0.41 ± 0.05 V from that of the stack with no layer, for an unknown cause. So the zero of these shifts is unsure by about that much, and those from the blank were mostly more negative than the measured ones.", "threshold_shift_of_all_cells_V": {"mean": -0.515, "standard_error": 0.069, "cells": 127, "mean_from_the_stack_with_no_layer": -0.105}, "r2SCAN": {"vacuum_step_hafnia_less_silica_eV": -1.203, "slab_gap_eV": 4.322, "highest_filled_state_shares": {"O": 0.96, "Si": 0.0, "Hf": 0.04, "Th": 0.0}, "lowest_empty_state_shares": {"O": 0.43, "Si": 0.0, "Hf": 0.54, "Th": 0.02}, "threshold_shift_V": -0.249, "largest_force_left_eV_per_angstrom": 0.108, "dopants": {"Th": {"effective_coordination_number": 6.2, "oxygen_bond_angstrom": 2.365, "share_of_its_oxygens_on_Si": 0.41, "share_of_its_oxygens_on_Hf": 0.5}}, "Si_O_Si_bridges": 39, "oxygens_on_one_Si": 18, "O_O_bonds": 0}, "structure_from_the_learned_potentials": {"cell_angstrom": [10.5, 10.5, 31.0], "elements": "O Si O Si O O Si Si O Si O Si O O O O Si O O O O Si Si O O O Si O O O O O Si O O O O Si O O O O Si O O Si Si Si O O O Si O O Si O O O O O O Si Si O O O O O Si Si Si Si O O O O O Hf O Hf O Hf O O O O Hf O O O Hf O O O Hf Hf O O O O O Hf O O O Hf O O O O O Hf Hf Hf Hf Hf Hf O O Hf O O O O Hf Hf O Hf O O Hf O Hf O O O O Hf Hf Hf O O O O O O O O O O Th O O O Th Th Th Th Th Th Th O O O O O O O O O Th O O Th Th O Th O O O", "tags": "110001111000001110101000011001101010100010010100000011001001111111111100121211121111221212211211111221221222122112122122212212122222111122121211111111111111111111111111111111111111", "positions_angstrom": [[5.297, 1.019, 11.356], [5.293, 5.192, 12.193], [5.775, 4.204, 5.347], [0.482, 7.724, 5.99], [7.397, 4.171, 7.357], [2.963, 3.697, 9.72], [5.79, 0.907, 9.803], [8.116, 4.805, 16.609], [3.802, 4.499, 12.155], [7.151, 4.893, 5.91], [1.87, 5.605, 8.225], [2.647, 4.184, 8.236], [4.549, 8.046, 6.248], [10.038, 4.964, 7.222], [6.584, 2.269, 9.358], [5.568, 6.029, 10.833], [5.748, 7.13, 9.685], [0.224, 9.252, 5.446], [7.299, 7.78, 9.713], [6.677, 8.81, 7.361], [6.446, 4.135, 12.471], [1.114, 0.074, 5.898], [10.056, 5.0, 5.59], [2.691, 8.866, 8.151], [0.391, 0.531, 7.267], [1.273, 4.516, 11.536], [2.651, 3.715, 11.288], [0.072, 7.45, 7.566], [1.223, 1.496, 5.117], [10.265, 5.854, 9.773], [2.86, 2.161, 11.722], [8.544, 4.627, 5.086], [3.6, 9.472, 9.375], [0.797, 4.043, 5.11], [0.248, 1.772, 12.073], [3.434, 2.932, 5.401], [6.963, 10.24, 9.738], [5.918, 7.465, 6.879], [4.088, 4.281, 7.5], [10.306, 6.548, 5.108], [4.66, 8.28, 15.041], [8.363, 1.619, 7.452], [0.286, 5.98, 8.246], [8.191, 1.321, 11.847], [2.669, 10.062, 5.952], [5.642, 7.583, 13.933], [9.507, 0.617, 8.074], [7.537, 9.067, 8.707], [5.611, 6.534, 8.171], [2.092, 7.518, 5.938], [8.942, 9.605, 8.179], [4.738, 3.371, 6.304], [8.222, 4.607, 15.003], [9.788, 1.276, 9.559], [7.131, 2.637, 7.841], [1.788, 3.089, 7.364], [0.974, 0.268, 14.126], [5.706, 2.26, 7.074], [6.842, 6.506, 5.942], [9.255, 9.093, 13.911], [4.53, 0.291, 8.967], [9.637, 1.004, 11.151], [0.506, 1.793, 13.717], [4.673, 8.321, 9.827], [6.682, 5.362, 17.145], [7.226, 7.475, 14.317], [4.452, 7.373, 18.293], [2.62, 9.88, 10.552], [4.032, 1.251, 12.404], [0.448, 5.938, 11.285], [1.808, 2.898, 5.726], [3.081, 8.616, 6.586], [0.284, 1.52, 20.252], [2.085, 9.014, 25.91], [6.044, 2.647, 15.652], [5.585, 9.011, 25.906], [3.526, 5.609, 20.231], [10.493, 9.912, 20.819], [3.444, 1.941, 16.304], [3.836, 2.614, 25.472], [9.304, 5.918, 16.884], [3.906, 0.579, 21.609], [5.988, 6.925, 20.802], [2.226, 5.637, 15.903], [3.838, 4.084, 24.081], [7.337, 4.082, 24.09], [7.431, 10.145, 18.266], [2.094, 6.57, 25.855], [0.02, 7.904, 20.992], [0.335, 4.086, 24.094], [7.335, 2.609, 25.477], [9.188, 9.61, 19.345], [5.703, 10.424, 22.247], [9.085, 6.57, 25.862], [4.096, 6.787, 21.757], [0.922, 2.171, 22.024], [0.492, 0.758, 16.892], [7.361, 8.099, 18.234], [2.22, 5.715, 22.314], [2.089, 3.762, 25.902], [7.339, 1.357, 23.89], [6.207, 6.554, 18.76], [3.844, 6.612, 23.896], [0.328, 1.36, 23.896], [0.406, 5.665, 19.567], [5.588, 5.201, 24.378], [0.333, 9.332, 24.096], [7.338, 6.61, 23.899], [5.337, 2.152, 21.321], [3.834, 9.332, 24.089], [9.083, 3.761, 25.91], [0.365, 6.034, 21.657], [4.267, 3.764, 20.882], [3.837, 7.863, 25.483], [3.191, 8.83, 19.051], [0.335, 7.865, 25.49], [9.085, 5.202, 24.386], [9.075, 0.276, 22.119], [5.587, 1.318, 25.842], [7.336, 7.862, 25.486], [3.834, 1.357, 23.89], [5.944, 4.442, 19.696], [7.338, 9.329, 24.092], [5.587, 6.568, 25.856], [9.905, 10.32, 15.565], [0.334, 2.614, 25.48], [3.647, 3.089, 19.069], [5.586, 10.446, 24.373], [0.337, 6.612, 23.904], [9.083, 9.013, 25.914], [2.084, 10.449, 24.379], [5.583, 3.76, 25.903], [7.261, 5.233, 21.36], [5.729, 0.497, 17.476], [7.363, 1.116, 19.648], [9.026, 5.557, 22.298], [2.084, 1.322, 25.847], [9.084, 10.449, 24.38], [7.251, 1.357, 21.627], [2.088, 5.202, 24.38], [3.529, 8.524, 21.066], [9.082, 1.319, 25.853], [8.263, 3.452, 17.533], [5.358, 5.003, 22.264], [9.835, 6.094, 12.466], [10.397, 8.421, 16.33], [4.238, 4.419, 16.915], [3.141, 9.73, 17.112], [3.779, 0.262, 19.663], [7.945, 3.258, 21.259], [3.47, 3.79, 14.934], [1.373, 9.708, 19.338], [8.248, 0.043, 16.585], [0.99, 3.41, 18.147], [2.478, 5.136, 18.222], [2.403, 7.876, 15.88], [9.434, 6.884, 14.515], [2.061, 1.296, 18.173], [9.643, 3.606, 19.396], [7.576, 9.565, 12.465], [5.733, 2.942, 17.841], [9.816, 9.89, 11.364], [1.808, 7.422, 18.111], [1.416, 7.225, 11.298], [2.808, 2.516, 21.632], [9.528, 1.793, 14.449], [8.222, 5.788, 19.643], [1.548, 2.93, 14.184], [4.644, 2.137, 13.645], [1.851, 0.158, 22.164], [4.823, 0.316, 15.414], [5.676, 8.468, 12.579], [5.051, 6.084, 13.565], [1.432, 9.223, 12.276], [9.858, 7.516, 18.533], [1.217, 7.783, 14.059], [7.386, 2.637, 13.827], [6.734, 0.36, 14.043], [3.517, 10.431, 13.171], [0.307, 3.906, 21.358]]}, "structure_after_r2SCAN": {"cell_angstrom": [10.5, 10.5, 31.0], "elements": "O Si O Si O O Si Si O Si O Si O O O O Si O O O O Si Si O O O Si O O O O O Si O O O O Si O O O O Si O O Si Si Si O O O Si O O Si O O O O O O Si Si O O O O O Si Si Si Si O O O O O Hf O Hf O Hf O O O O Hf O O O Hf O O O Hf Hf O O O O O Hf O O O Hf O O O O O Hf Hf Hf Hf Hf Hf O O Hf O O O O Hf Hf O Hf O O Hf O Hf O O O O Hf Hf Hf O O O O O O O O O O Th O O O Th Th Th Th Th Th Th O O O O O O O O O Th O O Th Th O Th O O O", "tags": "110001111000001110101000011001101010100010010100000011001001111111111100121211121111221212211211111221221222122112122122212212122222111122121211111111111111111111111111111111111111", "positions_angstrom": [[5.302, 0.98, 11.308], [5.336, 5.125, 12.137], [5.775, 4.204, 5.347], [0.482, 7.724, 5.99], [7.397, 4.171, 7.357], [2.985, 3.648, 9.699], [5.804, 0.894, 9.771], [8.289, 4.702, 16.513], [3.842, 4.439, 12.126], [7.151, 4.893, 5.91], [1.87, 5.605, 8.225], [2.647, 4.184, 8.236], [4.549, 8.046, 6.248], [10.038, 4.964, 7.222], [6.59, 2.27, 9.352], [5.568, 5.989, 10.789], [5.752, 7.129, 9.684], [0.224, 9.252, 5.446], [7.308, 7.779, 9.713], [6.677, 8.81, 7.361], [6.498, 4.079, 12.385], [1.114, 0.074, 5.898], [10.056, 5.0, 5.59], [2.691, 8.866, 8.151], [0.391, 0.531, 7.267], [1.313, 4.483, 11.494], [2.679, 3.658, 11.268], [0.072, 7.45, 7.566], [1.223, 1.496, 5.117], [10.241, 5.805, 9.751], [2.88, 2.11, 11.731], [8.544, 4.627, 5.086], [3.624, 9.482, 9.352], [0.797, 4.043, 5.11], [0.25, 1.846, 12.02], [3.434, 2.932, 5.401], [6.984, 10.241, 9.721], [5.918, 7.465, 6.879], [4.088, 4.281, 7.5], [10.306, 6.548, 5.108], [4.817, 8.215, 14.97], [8.363, 1.619, 7.452], [0.286, 5.98, 8.246], [8.228, 1.255, 11.792], [2.669, 10.062, 5.952], [5.774, 7.499, 13.854], [9.507, 0.617, 8.074], [7.537, 9.067, 8.707], [5.611, 6.534, 8.171], [2.092, 7.518, 5.938], [8.942, 9.605, 8.179], [4.738, 3.371, 6.304], [8.378, 4.501, 14.905], [9.816, 1.309, 9.527], [7.131, 2.637, 7.841], [1.788, 3.089, 7.364], [1.054, 0.248, 13.978], [5.706, 2.26, 7.074], [6.842, 6.506, 5.942], [9.435, 8.983, 13.804], [4.573, 0.271, 8.898], [9.689, 1.007, 11.109], [0.551, 1.776, 13.651], [4.678, 8.32, 9.823], [6.862, 5.278, 17.038], [7.354, 7.401, 14.234], [4.601, 7.238, 18.187], [2.669, 9.942, 10.527], [4.062, 1.179, 12.376], [0.511, 5.906, 11.216], [1.808, 2.898, 5.726], [3.081, 8.616, 6.586], [0.468, 1.407, 20.127], [2.312, 8.936, 25.799], [6.196, 2.51, 15.584], [5.812, 8.934, 25.795], [3.749, 5.515, 20.135], [10.69, 9.784, 20.724], [3.564, 1.828, 16.211], [4.063, 2.536, 25.361], [9.483, 5.796, 16.796], [4.121, 0.47, 21.485], [6.196, 6.852, 20.699], [2.371, 5.545, 15.843], [4.065, 4.006, 23.97], [7.564, 4.004, 23.979], [7.609, 10.051, 18.194], [2.321, 6.493, 25.743], [0.254, 7.783, 20.879], [0.562, 4.008, 23.982], [7.562, 2.532, 25.365], [9.353, 9.467, 19.285], [5.934, 10.348, 22.136], [9.312, 6.492, 25.75], [4.316, 6.694, 21.648], [1.121, 2.042, 21.896], [0.702, 0.573, 16.768], [7.511, 8.012, 18.136], [2.447, 5.584, 22.209], [2.316, 3.684, 25.791], [7.566, 1.279, 23.779], [6.37, 6.457, 18.653], [4.071, 6.534, 23.784], [0.555, 1.282, 23.784], [0.59, 5.536, 19.466], [5.815, 5.123, 24.267], [0.56, 9.254, 23.985], [7.565, 6.532, 23.788], [5.549, 2.039, 21.14], [4.061, 9.254, 23.978], [9.31, 3.683, 25.799], [0.593, 5.91, 21.54], [4.462, 3.664, 20.808], [4.064, 7.785, 25.371], [3.364, 8.717, 18.954], [0.562, 7.787, 25.378], [9.312, 5.124, 24.274], [9.31, 0.222, 22.022], [5.814, 1.24, 25.731], [7.563, 7.784, 25.375], [4.061, 1.279, 23.779], [6.14, 4.364, 19.594], [7.565, 9.251, 23.98], [5.814, 6.49, 25.744], [10.05, 10.219, 15.468], [0.561, 2.536, 25.369], [3.838, 3.01, 18.995], [5.813, 10.368, 24.262], [0.564, 6.535, 23.793], [9.31, 8.935, 25.803], [2.311, 10.371, 24.268], [5.81, 3.682, 25.791], [7.476, 5.18, 21.251], [5.92, 0.429, 17.437], [7.667, 1.076, 19.535], [9.252, 5.471, 22.185], [2.311, 1.244, 25.735], [9.311, 10.371, 24.268], [7.471, 1.291, 21.511], [2.316, 5.124, 24.269], [3.742, 8.427, 20.959], [9.309, 1.241, 25.742], [8.432, 3.35, 17.435], [5.579, 4.916, 22.161], [9.912, 6.087, 12.396], [10.531, 8.288, 16.222], [4.411, 4.315, 16.828], [3.337, 9.614, 17.02], [3.965, 0.149, 19.553], [8.141, 3.188, 21.166], [3.544, 3.703, 14.873], [1.553, 9.605, 19.242], [8.424, -0.073, 16.521], [1.192, 3.285, 18.071], [2.666, 5.047, 18.157], [2.564, 7.784, 15.795], [9.587, 6.789, 14.465], [2.25, 1.189, 18.073], [9.81, 3.462, 19.308], [7.71, 9.469, 12.402], [5.927, 2.854, 17.772], [9.917, 9.899, 11.293], [1.974, 7.323, 18.015], [1.494, 7.176, 11.154], [3.01, 2.398, 21.522], [9.591, 1.699, 14.411], [8.413, 5.707, 19.535], [1.558, 2.929, 14.143], [4.724, 2.049, 13.599], [2.068, 0.05, 22.059], [4.991, 0.222, 15.353], [5.803, 8.365, 12.486], [5.124, 6.019, 13.515], [1.489, 9.145, 12.213], [10.029, 7.411, 18.448], [1.399, 7.664, 13.957], [7.459, 2.566, 13.744], [6.861, 0.258, 13.98], [3.588, 10.337, 13.135], [0.505, 3.779, 21.262]]}, "run_times": ["melt and quench of 2 cells with the learned potential PET-MAD, 64 runs (180 atoms): 2,198 to 5,347 s each on 4 vCPUs (AMD EPYC, Intel Xeon).", "r²SCAN relaxation, 127 runs (180 atoms): 214 to 1,680 s each on 16 vCPUs (AMD EPYC, Intel Xeon).", "HSE06 single point, 4 runs (180 atoms): 546 to 1,137 s each on 16 vCPUs (AMD EPYC, Intel Xeon)."]}